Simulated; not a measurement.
{"material": "amorphous SiO₂/largely crystalline HfO₂ with an oxide layer of 50% Dy and 50% Nd", "family": "dipole layers between amorphous silica and largely crystalline hafnia", "design": {"dopant": "Dy", "codopant": "Nd", "share": 50}, "added_cations_1e14_per_cm2": {"Dy": 3.63, "Nd": 3.63}, "method": "Learned potentials made this structure. NEP89 quenched the two films, and PET-MAD relaxed them, and then, with every mass set to 25 u, melted the middle of the stack at 5000 K, held it at 3200 K for 4.5 ps, cooled it to 1400 K in 9 ps and then to 100 K, and relaxed it. r²SCAN in our DFT code at 500 eV (PAW, Γ point, dipole correction) then relaxed it for up to 12 steps, towards 0.12 eV/Å. Atoms tagged 0 stayed where the potentials put them, and those tagged 2 moved as one body. The undoped stacks' and crystalline oxides' values were calculated beforehand in our DFT code, with the same PAW files. A threshold shift is the vacuum step of a blank, which is the same stack with a layer of HfO₂, less this stack's. The learned potential is poor for open 4f shells, so it melted Y in place of Dy, and only the DFT relaxation tells the two apart. There Dy is trivalent, with its 4f electrons held in the core, so their levels are left out of the gap. The learned potential is poor for open 4f shells, so it melted La in place of Nd, and only the DFT relaxation tells the two apart. There Nd is trivalent, with its 4f electrons held in the core, so their levels are left out of the gap.", "check_against_measurements": "This method missed its check: for six elements, differences between mean shifts were 0.32 V off, where 0.25 was allowed and predicting no change gives 0.44. That supports a large change's direction, and not its size. The other quantities are unchecked. Measured with Dy alone, in other stacks: about −0.25 V from a 1 nm cap, of which an unknown share reached the interface (Van Elshocht et al., Journal of Vacuum Science and Technology B 27, 209, 2009). No measured shift was compared for Nd.", "limits": "There is no silicon channel, gate metal or fixed charge, and the layer was put at the interface by hand. The potentials have no explicit long-range electrostatics. PET-MAD's energies favour large dipoles more than r²SCAN's do, so it probably exaggerates differences between layers. The slab's free faces can set its gap. The melt's height is fixed by an assumed volume for each oxide, which the added thickness mostly repeats.", "note": "This is one small glass. Its step scatters from glass to glass by 0.6 to 1.2 V, depending on the layer, so only the mean of many is a prediction. A state's shares are as our DFT code divides it among the atoms, and another division would give other shares.", "caution": "Some of these results are doubtful; see the notes after them.", "zero_of_the_shifts": "The blank only adds HfO₂ to HfO₂, which should shift nothing, yet its vacuum step lies 0.26 ± 0.05 V from that of the stack with no layer, for an unknown cause. So the zero of these shifts is unsure by about that much, and those from the blank were mostly more negative than the measured ones.", "threshold_shift_of_all_cells_V": {"mean": -0.592, "standard_error": 0.069, "cells": 128, "mean_from_the_stack_with_no_layer": -0.327}, "r2SCAN": {"vacuum_step_hafnia_less_silica_eV": -0.512, "slab_gap_eV": 3.87, "highest_filled_state_shares": {"Si": 0.0, "O": 0.95, "Hf": 0.05, "Nd": 0.0, "Dy": 0.0}, "lowest_empty_state_shares": {"Si": 0.03, "O": 0.53, "Hf": 0.05, "Nd": 0.38, "Dy": 0.02}, "threshold_shift_V": -0.883, "largest_force_left_eV_per_angstrom": 0.081, "dopants": {"Dy": {"effective_coordination_number": 4.61, "oxygen_bond_angstrom": 2.239, "share_of_its_oxygens_on_Si": 0.47, "share_of_its_oxygens_on_Hf": 0.42}, "Nd": {"effective_coordination_number": 4.27, "oxygen_bond_angstrom": 2.31, "share_of_its_oxygens_on_Si": 0.39, "share_of_its_oxygens_on_Hf": 0.5}}, "Si_O_Si_bridges": 43, "oxygens_on_one_Si": 10, "O_O_bonds": 0}, "structure_from_the_learned_potentials": {"cell_angstrom": [10.5, 10.5, 29.0], "elements": "Si O O Si O O O O O O O O O O Si O O O O Si O Si O Si O O O Si O O Si O Si Si O O O O O Si O O Si Si Si Si Si O O O O O O Si Si O O O Si Si Si Si O O O O O O Si Si O O O O Hf O O Hf Hf O O Hf O O O O O Hf Hf O O Hf Hf O O Hf O O O O O Hf O O O Hf Hf Hf O O Hf O O O Hf O O O O O O O O Hf O Hf Hf Hf Hf O O O O O O O O Hf Hf Hf Hf O O O Nd O Dy O O Dy O Dy O O O Dy Nd O O Nd O Nd O O", "tags": "10011111001101001000000010101101100110010001010000011001001111001111100122122122222111111222112121112121222112121222112211221121211122121222111111111111111111111111", "positions_angstrom": [[5.89, 4.385, 9.35], [6.033, 1.217, 6.167], [3.886, 8.082, 8.483], [6.111, 4.443, 13.938], [8.343, 0.996, 12.468], [0.911, 6.376, 11.769], [1.32, 8.967, 12.053], [6.751, 3.255, 8.524], [4.447, 2.524, 7.894], [1.002, 2.716, 5.13], [3.632, 2.051, 12.266], [10.21, 0.256, 9.873], [8.086, 0.843, 7.853], [9.896, 8.114, 10.34], [3.244, 1.565, 8.423], [6.092, 9.52, 7.699], [2.336, 4.27, 11.182], [9.304, 9.105, 7.902], [6.905, 5.936, 5.896], [1.547, 9.244, 5.734], [5.449, 5.414, 8.146], [9.769, 4.477, 8.363], [0.288, 3.91, 7.263], [2.596, 6.413, 5.857], [6.311, 10.069, 12.172], [10.462, 9.365, 5.455], [0.817, 8.128, 18.055], [6.982, 0.121, 6.869], [6.826, 3.092, 13.285], [4.728, 3.734, 10.298], [2.14, 1.703, 5.745], [7.33, 1.57, 10.312], [6.855, 6.155, 11.672], [4.805, 9.402, 8.67], [7.857, 9.764, 5.801], [9.19, 3.053, 9.048], [5.721, 5.507, 12.733], [8.753, 5.523, 7.673], [1.642, 5.239, 5.259], [3.422, 3.033, 11.01], [5.622, 3.816, 5.994], [9.032, 7.354, 5.838], [8.516, 5.862, 6.109], [7.534, 1.717, 13.768], [4.952, 2.414, 6.343], [7.438, 0.243, 11.252], [9.152, 8.893, 6.267], [4.192, 6.049, 5.838], [2.104, 0.169, 5.193], [2.278, 7.878, 5.152], [9.487, 4.816, 5.248], [2.729, 2.011, 9.883], [7.933, 9.604, 10.243], [5.515, 5.344, 6.51], [2.284, 7.912, 8.234], [4.923, 9.598, 10.26], [2.138, 6.531, 7.412], [2.01, 1.713, 7.381], [9.401, 9.421, 9.506], [0.838, 7.86, 11.023], [0.784, 4.879, 11.081], [7.85, 2.135, 8.874], [3.814, 0.082, 8.261], [1.738, 9.137, 7.338], [0.178, 5.101, 9.566], [8.619, 1.889, 14.953], [6.888, 5.17, 10.364], [4.176, 8.598, 12.705], [5.358, 8.846, 11.638], [0.465, 4.179, 5.673], [3.65, 2.209, 5.396], [6.092, 7.504, 11.193], [7.31, 10.13, 23.803], [2.062, 3.119, 23.821], [7.293, 8.318, 19.703], [2.062, 10.124, 23.809], [4.505, 6.616, 23.87], [2.18, 8.364, 19.712], [5.934, 3.119, 22.329], [9.749, 3.123, 23.867], [7.309, 3.127, 23.797], [0.689, 10.125, 22.337], [9.751, 6.626, 23.861], [6.246, 3.368, 20.108], [4.053, 7.017, 15.999], [0.754, 10.002, 20.095], [0.987, 6.625, 20.216], [5.075, 3.297, 18.515], [7.389, 5.047, 19.794], [2.061, 6.626, 23.819], [4.505, 3.114, 23.865], [0.691, 3.126, 22.346], [2.392, 4.925, 19.729], [8.856, 4.148, 18.712], [10.074, 4.874, 22.051], [4.843, 9.991, 18.547], [2.098, 8.372, 21.857], [1.568, 7.447, 14.877], [5.619, 10.448, 16.781], [6.15, 9.973, 20.101], [7.346, 8.374, 21.852], [10.192, 6.414, 18.337], [10.072, 8.375, 22.045], [9.241, 1.303, 17.801], [2.101, 4.877, 21.864], [8.604, 8.374, 23.434], [3.354, 1.367, 23.442], [10.319, 10.177, 18.296], [2.764, 10.395, 15.016], [7.348, 4.882, 21.848], [2.525, 1.477, 19.799], [4.504, 10.117, 23.867], [6.174, 6.628, 20.266], [9.751, 10.124, 23.86], [8.601, 1.374, 23.431], [7.344, 1.375, 21.845], [1.324, 1.365, 18.147], [0.99, 4.862, 18.288], [10.073, 1.378, 22.047], [4.818, 1.368, 22.046], [3.443, 6.739, 19.471], [5.917, 8.165, 18.21], [4.823, 4.87, 22.054], [3.353, 8.366, 23.443], [9.253, 6.098, 16.659], [4.7, 6.567, 17.818], [8.601, 4.874, 23.434], [2.074, 8.827, 16.146], [5.935, 10.12, 22.335], [0.964, 3.062, 20.173], [3.345, 10.102, 20.02], [4.116, 1.463, 18.287], [2.098, 1.379, 21.857], [4.821, 8.368, 22.052], [8.566, 9.233, 18.37], [7.311, 6.626, 23.813], [3.268, 8.812, 17.853], [0.692, 6.625, 22.342], [5.94, 6.62, 22.34], [3.356, 4.868, 23.447], [10.459, 2.965, 18.328], [8.205, 6.419, 12.433], [10.359, 3.856, 11.871], [3.73, 4.709, 18.009], [0.44, 1.528, 15.243], [6.2, 2.742, 16.897], [10.274, 1.796, 11.366], [6.427, 0.792, 14.464], [4.675, 4.14, 14.612], [7.693, 10.393, 16.271], [8.68, 6.712, 19.612], [2.689, 10.468, 12.745], [3.521, 3.215, 20.035], [7.237, 5.132, 14.876], [8.324, 8.842, 15.047], [8.066, 4.042, 16.524], [9.206, 7.02, 14.428], [1.785, 7.768, 9.724], [0.382, 9.943, 16.337], [3.489, 6.464, 13.946], [0.907, 1.205, 13.041], [4.652, 1.668, 15.542], [6.295, 5.178, 18.025], [10.332, 3.388, 16.394]]}, "structure_after_r2SCAN": {"cell_angstrom": [10.5, 10.5, 29.0], "elements": "Si O O Si O O O O O O O O O O Si O O O O Si O Si O Si O O O Si O O Si O Si Si O O O O O Si O O Si Si Si Si Si O O O O O O Si Si O O O Si Si Si Si O O O O O O Si Si O O O O Hf O O Hf Hf O O Hf O O O O O Hf Hf O O Hf Hf O O Hf O O O O O Hf O O O Hf Hf Hf O O Hf O O O Hf O O O O O O O O Hf O Hf Hf Hf Hf O O O O O O O O Hf Hf Hf Hf O O O Nd O Dy O O Dy O Dy O O O Dy Nd O O Nd O Nd O O", "tags": "10011111001101001000000010101101100110010001010000011001001111001111100122122122222111111222112121112121222112121222112211221121211122121222111111111111111111111111", "positions_angstrom": [[5.969, 4.407, 9.303], [6.033, 1.217, 6.167], [3.886, 8.082, 8.483], [6.649, 4.643, 13.764], [8.726, 1.204, 12.13], [0.898, 6.417, 11.809], [1.626, 8.96, 12.001], [6.785, 3.294, 8.414], [4.447, 2.524, 7.894], [1.002, 2.716, 5.13], [3.863, 2.198, 12.223], [10.498, 0.273, 9.635], [8.086, 0.843, 7.853], [10.033, 8.249, 10.392], [3.244, 1.565, 8.423], [6.092, 9.52, 7.699], [2.333, 4.28, 11.105], [9.304, 9.105, 7.902], [6.905, 5.936, 5.896], [1.547, 9.244, 5.734], [5.449, 5.414, 8.146], [9.769, 4.477, 8.363], [0.288, 3.91, 7.263], [2.596, 6.413, 5.857], [6.558, 10.131, 12.088], [10.462, 9.365, 5.455], [1.344, 8.593, 17.705], [6.982, 0.121, 6.869], [7.399, 3.411, 12.967], [4.778, 3.832, 10.245], [2.14, 1.703, 5.745], [7.162, 1.622, 10.22], [7.136, 6.264, 11.45], [4.805, 9.402, 8.67], [7.857, 9.764, 5.801], [9.2, 3.037, 9.034], [6.092, 5.733, 12.643], [8.753, 5.523, 7.673], [1.642, 5.239, 5.259], [3.509, 3.128, 10.978], [5.622, 3.816, 5.994], [9.032, 7.354, 5.838], [8.516, 5.862, 6.109], [8.099, 2.04, 13.455], [4.952, 2.414, 6.343], [7.628, 0.392, 11.169], [9.152, 8.893, 6.267], [4.192, 6.049, 5.838], [2.104, 0.169, 5.193], [2.278, 7.878, 5.152], [9.487, 4.816, 5.248], [2.751, 2.033, 9.902], [8.134, 9.788, 10.15], [5.515, 5.344, 6.51], [2.284, 7.912, 8.234], [4.95, 9.639, 10.265], [2.138, 6.531, 7.412], [2.01, 1.713, 7.381], [9.571, 9.491, 9.455], [0.968, 7.895, 11.039], [0.774, 4.924, 11.121], [7.83, 2.153, 8.84], [3.814, 0.082, 8.261], [1.738, 9.137, 7.338], [0.161, 5.078, 9.591], [9.227, 2.139, 14.612], [7.034, 5.18, 10.238], [4.538, 8.581, 12.667], [5.643, 8.892, 11.548], [0.465, 4.179, 5.673], [3.65, 2.209, 5.396], [6.395, 7.619, 10.941], [8.026, 10.517, 23.405], [2.778, 3.506, 23.422], [7.969, 8.736, 19.32], [2.778, 10.51, 23.41], [5.222, 7.003, 23.471], [2.799, 8.748, 19.294], [6.651, 3.506, 21.931], [10.466, 3.51, 23.468], [8.026, 3.513, 23.398], [1.406, 10.511, 21.938], [10.467, 7.013, 23.462], [7.046, 3.728, 19.745], [5.15, 7.138, 15.773], [1.411, 10.44, 19.723], [1.678, 6.986, 19.806], [5.846, 3.568, 18.195], [8.192, 5.428, 19.428], [2.778, 7.013, 23.421], [5.222, 3.501, 23.466], [1.408, 3.512, 21.947], [3.156, 5.303, 19.347], [9.759, 4.702, 18.362], [10.791, 5.26, 21.653], [5.484, 10.304, 18.157], [2.814, 8.758, 21.459], [2.309, 7.808, 14.827], [6.248, 10.697, 16.389], [6.795, 10.359, 19.728], [8.062, 8.76, 21.454], [10.869, 6.725, 17.912], [10.789, 8.762, 21.647], [9.869, 1.958, 17.73], [2.817, 5.263, 21.466], [9.32, 8.761, 23.036], [4.07, 1.753, 23.044], [10.822, 10.754, 18.022], [3.14, 10.865, 14.741], [8.064, 5.268, 21.449], [3.225, 1.83, 19.408], [5.221, 10.503, 23.469], [6.869, 6.964, 19.822], [10.467, 10.511, 23.461], [9.317, 1.761, 23.032], [8.061, 1.761, 21.447], [2.021, 1.735, 17.724], [1.836, 5.293, 17.821], [10.79, 1.764, 21.648], [5.534, 1.754, 21.647], [4.132, 7.164, 19.067], [6.607, 8.559, 17.85], [5.54, 5.257, 21.656], [4.07, 8.753, 23.044], [9.928, 6.404, 16.247], [5.605, 6.807, 17.606], [9.318, 5.26, 23.036], [2.412, 9.336, 15.945], [6.652, 10.507, 21.936], [1.722, 3.48, 19.769], [4.006, 10.449, 19.641], [4.788, 1.792, 17.887], [2.814, 1.766, 21.459], [5.538, 8.754, 21.653], [9.105, 9.772, 17.983], [8.028, 7.012, 23.415], [3.806, 9.273, 17.411], [1.408, 7.011, 21.944], [6.657, 7.007, 21.941], [4.073, 5.254, 23.049], [11.3, 3.42, 17.901], [8.55, 6.477, 12.079], [10.429, 3.854, 11.931], [4.545, 5.03, 17.745], [1.042, 1.881, 14.779], [6.898, 2.979, 16.57], [10.772, 1.904, 10.968], [6.984, 1.122, 14.13], [5.263, 4.225, 14.479], [8.302, 10.539, 15.789], [9.37, 7.177, 19.174], [3.059, 10.517, 12.534], [4.265, 3.533, 19.691], [7.822, 5.33, 14.646], [8.714, 8.958, 14.566], [8.755, 4.215, 16.256], [9.542, 7.073, 14.051], [1.817, 7.635, 9.706], [0.648, 10.461, 16.003], [4.107, 6.629, 14.002], [1.263, 1.203, 12.642], [5.221, 1.895, 15.282], [7.15, 5.408, 17.662], [11.049, 3.743, 15.949]]}, "notes_on_the_results": {"known_limit": "Where our DFT code holds a lanthanide's 4f shell in the core, it uses pslibrary's PAW files with an added f projector. That projector was set by agreement with VASP, so a repeat in VASP isn't wholly independent. "}, "run_times": ["melt and quench of 2 cells with the learned potential PET-MAD, 64 runs (164 atoms): 3,372 to 6,911 s each on 4 vCPUs (AMD EPYC).", "r²SCAN relaxation in our DFT code, 128 runs (164 atoms): 130 to 1,704 s each on 16 vCPUs (AMD EPYC, Intel Xeon).", "HSE06 single point in our DFT code, 4 runs (164 atoms): 450 to 790 s each on 16 vCPUs (AMD EPYC)."]}